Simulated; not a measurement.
{"molecule": "Si3Cl8", "what": "The cross section and rate for the ionisation of octachlorotrisilane by electrons, with its polarisability, in the gas", "formula": "Cl8Si3", "smiles": "Cl[Si](Cl)(Cl)[Si](Cl)(Cl)[Si](Cl)(Cl)Cl", "about": "Each species is calculated as one molecule in vacuum, in its lowest form found. Molecules are chosen to fill series, and some have never been made.", "method": {"structure": "The lowest form found of the neutral, a singlet, from starts that the learned potential OrbMol-v2 proposed. It was relaxed in ωB97X-D3(BJ), in PySCF.", "cross_section": "The binary-encounter-Bethe (BEB) model of Kim and Rudd (Phys. Rev. A 50, 3954), a formula with no fitted constant, on the binding and kinetic energies of Hartree–Fock orbitals from PySCF 2.15.1. Those are in def2-TZVP. The level with the largest share (94%) of the orbital that ωB97X-D3(BJ)'s ion lacks is moved to ωB97M-V's vertical ionisation energy, as is any that lies above that, and the others keep Hartree–Fock's energies, which are often too deep. The rates depend strongly on those levels, so they're rougher than the peak. It's the total over all the ions that a collision gives, but leaves out excitation followed by autoionisation. Orbitals of like energies are listed together. Atoms beyond Ne have that basis uncontracted, and SBKJC core potentials, after Huo and Kim (Chem. Phys. Lett. 319, 576). Ionisation from those cores is left out.", "on_G₀W₀'s_levels": "The same sum, on ωB97X-D3(BJ)'s orbitals in that basis, with their binding energies from PySCF's G₀W₀ (density-fitted, by analytic continuation), and with no level moved. Each estimates a band of the photoelectron spectrum, without spin–orbit coupling, though beyond about 20 eV a real band often breaks up into satellites. Levels that DFT puts deeper than 40 eV only keep DFT's energies, and are marked so. A level's make-up is Löwdin's, in the free atoms' orbitals.", "dipole_and_polarisability": "ωB97M-V without its VV10 term, in PySCF, with all electrons in x2c-TZVPPall and diffuse functions. The polarisability is the electronic part alone, from the dipole in small static fields."}, "checks_against_measurements": ["On 13 measured peak cross sections of main-group molecules (etchants, CO2 and halides of Si, Ga, Ge and Sn), BEB on Hartree–Fock's levels is off by a mean of 1.54 Å² (20.6%), and it misses the limits that were set beforehand (20% in values, 50% in their differences, and 85% of those with the right sign). Its mean signed error is -9.8%, and its largest is 3.71 Å². Its differences between related molecules are 38% off, and 10 of the 11 that are clearly not zero have the right sign. On those 13, BEB on G₀W₀'s levels is off by 22.7%, and misses the limits too. On 7 more (alcohols, oxides of nitrogen and C2H2), which are too few to judge, the two are off by 12.5% and 20.6%, or 16.1% and 19.5% with a rough value for SiMe4.", "The rates, and the cross sections away from the peak, aren't checked.", "On 240 measured photoelectron bands up to 20 eV, of 50 small closed-shell molecules with no metal (matched in order), G₀W₀ is off by a mean of 0.24 eV (1.6%) and at most 1.0 eV, which passes the limit of 3% that was set beforehand. On 58 measured first bands of closed shells, many with heavy atoms, G₀W₀ is off by a mean of 0.15 eV (1.3%) and at most 0.5 eV, which passes the limit of 3% that was set beforehand. Radicals' aren't checked.", "On 16 measured polarisabilities (of hydrides, halides, three metallocenes and OsO4), ωB97M-V is off by a mean of 0.31 Å³ (3.6%), which passes the limit of 6% that was set beforehand, as do its trends. Its mean signed error is -2.2%, and its largest is 0.93 Å³. Its differences between related molecules are 11% off, and 23 of the 23 that are clearly not zero have the right sign."], "vertical_ionisation_energy_eV": {"ωB97M-V": 9.93, "PBE0-D3(BJ)": 9.68, "r²SCAN-D4": 9.43, "B2GP-PLYP-D3(BJ)": 9.9}, "Hartree–Fock_orbitals_[binding_eV,kinetic_eV,electrons]": [[11.0, 22.5, 2, "moved to the ionisation energy"], [12.5, 23.1, 2], [12.9, 25.2, 4], [13.1, 24.7, 6], [13.5, 23.5, 6], [14.0, 22.9, 8], [14.2, 21.9, 4], [15.6, 22.8, 2], [15.7, 19.3, 4], [16.1, 20.7, 8], [18.4, 18.6, 2], [19.7, 16.2, 2], [21.1, 12.6, 2], [30.4, 14.9, 10], [31.5, 12.6, 6]], "BEB_cross_section_Å²": {"10 eV": 0.0113, "12 eV": 0.345, "15 eV": 2.53, "20 eV": 9.87, "30 eV": 20.3, "50 eV": 28.8, "70 eV": 30.3, "100 eV": 29.2, "200 eV": 22.6, "500 eV": 13.0, "1000 eV": 7.77}, "its_peak": {"eV": 72, "Å²": 30.4}, "BEB_rate_coefficient_for_Maxwellian_electrons_m³_per_s": {"kT = 2 eV": {"value": 3.9e-16, "with_the_methods'_highest_and_lowest_ionisation_energies": [3.9e-16, 4.5e-16]}, "kT = 3 eV": {"value": 4.1e-15, "with_the_methods'_highest_and_lowest_ionisation_energies": [4.1e-15, 4.4e-15]}, "kT = 5 eV": {"value": 3.3e-14, "with_the_methods'_highest_and_lowest_ionisation_energies": [3.3e-14, 3.4e-14]}, "kT = 10 eV": {"value": 2e-13, "with_the_methods'_highest_and_lowest_ionisation_energies": [2e-13, 2e-13]}}, "on_G₀W₀'s_levels": {"G₀W₀_levels_[binding_eV,kinetic_eV,electrons,make-up]": [[10.3, 22.9, 2, "60% Cl 3p, 28% Si 3p"], [11.7, 23.4, 2, "77% Cl 3p"], [12.1, 25.3, 6, "100% Cl 3p"], [12.3, 25.1, 4, "98% Cl 3p"], [12.6, 23.7, 6, "98% Cl 3p"], [13.0, 23.0, 8, "96% Cl 3p"], [13.3, 21.9, 4, "96% Cl 3p"], [14.5, 22.9, 2, "83% Cl 3p"], [14.6, 19.4, 4, "69% Cl 3p, 27% Si 3p"], [15.0, 20.4, 8, "73% Cl 3p"], [17.1, 18.5, 2, "62% Cl 3p"], [18.0, 16.2, 2, "46% Cl 3p, 26% Si 3s"], [19.0, 12.7, 2, "39% Si 3s, 26% Cl 3p"], [25.6, 15.0, 10, "85% Cl 3s"], [26.5, 12.8, 4, "75% Cl 3s"], [26.8, 11.8, 2, "73% Cl 3s, 22% Si 3s"]], "BEB_cross_section_Å²": {"12 eV": 0.294, "15 eV": 4.03, "20 eV": 12.8, "30 eV": 24.5, "50 eV": 33.4, "70 eV": 34.7, "100 eV": 33.0, "200 eV": 25.2, "500 eV": 14.3, "1000 eV": 8.53}, "its_peak": {"eV": 68, "Å²": 34.7}, "BEB_rate_coefficient_for_Maxwellian_electrons_m³_per_s": {"kT = 2 eV": 5.5e-16, "kT = 3 eV": 5.7e-15, "kT = 5 eV": 4.3e-14, "kT = 10 eV": 2.4e-13}, "agreement": "Its first level, at 10.27 eV, is 3% above ωB97M-V's vertical ionisation energy. Its peak is 14% above that on Hartree–Fock's levels, and its rate at kT = 3 eV is 37% above theirs."}, "in_ωB97M-V": {"dipole_moment_D": 0.07, "mean_polarisability_Å³": 27.2}, "atoms_in_ωB97X-D3(BJ)_Å": "Cl 0.000 0.000 0.000; Si -0.237 -1.388 -1.460; Cl 1.579 -1.960 -2.158; Cl -1.219 -2.997 -0.709; Si -1.473 -0.481 -3.193; Cl -1.638 -1.892 -4.655; Cl -0.483 1.163 -3.879; Si -3.608 0.172 -2.587; Cl -4.544 0.983 -4.193; Cl -4.647 -1.443 -1.934; Cl -3.492 1.545 -1.098", "run_times": ["ωB97X-D3(BJ) relaxations of a neutral species, with its vibrations, and its single points in four functionals and with spin–orbit coupling, and its ions at that structure, its Hartree–Fock orbitals and its dipole in small fields, in PySCF (11 atoms): 1,523 s on 16 vCPUs (AMD EPYC).", "ωB97X-D3(BJ) single points of a neutral and its cation, with the neutral's Hartree–Fock orbitals and G0W0 levels, in PySCF (11 atoms): 394 s on 16 vCPUs (Intel Xeon)."]}